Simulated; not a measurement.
{"formula": "Ni2PdO4", "space_group": "Cmmm", "property": "effective masses", "method": {"name": "r²SCAN+U without spin–orbit coupling or phonons, as the bare bands' conductivity masses, averaged over each edge's carriers at 300 K", "program": "The DFT code and BoltzTraP2 26.3.1", "known_error": "We have no test on magnets, whose masses depend strongly on the functional and the U."}, "notes": ["A carrier's mass is the harmonic mean over directions.", "The distance to the next band is the least at one k-point, among the states within 0.1 eV of the edge.", "The moments are held in their order, which a real crystal may have lost at 300 K. Another order, even of nearly the same energy, can halve or double a heavy mass.", "These masses can depend strongly on the U, and with the same U two codes differed by a quarter in one of our tests. Real carriers in such a crystal may hop as small polarons, which are left out.", "Coordinates of k are in the reciprocal axes of the conventional cell.", "The remaining notes are on the crystal's structure and ground state.", "In our tests on oxides of divalent Mn or Ni, the gap in r²SCAN with a U was mostly too narrow, by up to 1.8 eV.", "r²SCAN+U can choose the wrong magnetic order, or give one to a crystal that really has none."], "structure": {"cell": {"a": 5.885, "b": 8.462, "c": 2.998}, "sites": [["Ni", "4e", 0.25, 0.25, 0], ["Pd", "2c", 0.5, 0, 0.5], ["O", "4g", 0.2756, 0, 0], ["O", "4j", 0, 0.2643, 0.5]], "relaxed_in": "r²SCAN+U (U = 2.4 eV on Ni)", "starting_structure": "a calculated one from the Alexandria database"}, "values": {"electron_mass_mₑ": 0.83, "electron_masses_by_direction_mₑ": {"along b": 0.66, "along a": 0.86, "along c": 1.1}, "electron_density_of_states_mass_mₑ": 0.87, "effective_density_of_conduction_states_at_300_K_per_cm3": 2e+19, "conduction_bottom_at": "zone-boundary point k = (0, 1, 0)", "distance_to_the_next_conduction_band_of_its_spin_eV": 1.01, "hole_mass_mₑ": 1.2, "hole_masses_by_direction_mₑ": {"along c": 0.8, "along a": 1.1, "along b": 2.5}, "hole_density_of_states_mass_mₑ": 1.3, "effective_density_of_valence_states_at_300_K_per_cm3": 3.6e+19, "valence_top_at": "zone-boundary point k = (0.5, 0.5, 0)", "distance_to_the_next_valence_band_of_its_spin_eV": 0.28}, "ground_state": {"method": "r²SCAN+U", "program": "dft", "energy_above_hull_meV_per_atom": 13, "magnetic_order": "antiferromagnetic"}, "run_times": {"this_property": ["r²SCAN+U single point with band energies, 5 runs (7 atoms, 540 k-points, spin-polarised): from 12 s (bands at 204 k-points) to 17 s (bands at 304 k-points) on 16 vCPUs (AMD EPYC), summing to 69 s.", "BoltzTraP2, band interpolation and Boltzmann transport (7 atoms, 6 bands, 725 irreducible k-points): 15 s on 4 vCPUs (Intel Xeon).", "Together these used 19 vCPU-minutes."]}}